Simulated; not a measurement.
{"formula": "MgGa4O7", "space_group": "C2/c", "property": "point defect", "of": {"defect": "Dy on Mg's site"}, "method": {"name": "r²SCAN supercell at one k-point, searched from several starting structures in PBEsol, corrected for its size, and set against HSE06's band edges, with the 4f electrons of Dy held in the core, as many as Dy³⁺ has", "program": "VASP 6.6.1, with our DFT code for the band edges and the permittivity, and pydefect 0.10.1 for the correction", "known_error": "This sort of defect wasn't checked systematically, but donors' levels deeper than 0.1 eV were 0.4 eV from measured ones on average, and anion vacancies' 0.6 eV; any level at which the 4f shell of Dy gains or loses an electron is missing, and so is any charge that needs one; formation energies were 0.5 eV off for Schottky and Frenkel pairs, nearly all in halides, and a like calculation of neutral oxygen vacancies was 0.8 eV off."}, "notes": ["Charges from +1 to −1 were calculated, in a supercell of 96 atoms whose images lie 10.4 Å apart. There, at one mean-value k-point, away from Γ, VASP relaxed eleven defect structures with PBEsol, and then, with r²SCAN, the best at each charge that the defect held. A relaxation stops, often at its first step in the second functional, once it is predicted to gain under 4 meV more in the first or 8 meV in the second, and that gain is counted. One that runs out of steps may have up to 50 meV left. The size correction (after Kumagai and Oba) uses a static permittivity of 6 to 26 by axis.", "The remaining notes are on the crystal's structure and ground state.", "The gap in r²SCAN is typically 20 to 30% too narrow, by our tests."], "caution": "Some of these results are doubtful; see the notes after them.", "structure": {"cell": {"a": 12.581, "b": 8.856, "c": 5.471, "beta": 104.97}, "sites": [["Mg", "4e", 0, 0.2194, 0.25], ["Ga", "8f", 0.1212, 0.4359, 0.7133], ["Ga", "8f", 0.1465, 0.0836, 0.8319], ["O", "4e", 0, 0.4541, 0.25], ["O", "8f", 0.1014, 0.2414, 0.6141], ["O", "8f", 0.1053, 0.0849, 0.1302], ["O", "8f", 0.1994, 0.4364, 0.0553]], "relaxed_in": "r²SCAN", "starting_structure": "a guess, made by putting other elements into another crystal's structure, and relaxing or resizing it with learned potentials"}, "values": {"host_band_gap_eV": 4.5, "stable_charges": [1, 0], "transition_levels": [{"charges": "+1/0", "above_valence_band_eV": 4.47, "below_conduction_band_eV": 0.04, "kind": "shallow donor"}], "formation_energy_with_fermi_level_at_valence_band_top_eV": {"+1": -3.02, "0": 1.45, "-1": 6.13}, "formation_energy_with_fermi_level_in_mid_gap_eV": -0.76, "growth_for_these_energies": {"favours_the_defect": "most", "chemical_potentials_from_elements_at_0_K_eV": {"Dy": -5.2, "Mg": -2.96}, "in_equilibrium_with": ["the phases into which the crystal would decompose, in its place", "solid Ga₂O₃ from the Materials Project", "solid MgGa₂O₄ from OQMD", "solid GaO from our own calculations", "solid Dy₃Ga₅O₁₂ from the Materials Project"]}}, "ground_state": {"method": "r²SCAN", "program": "our DFT code", "energy_above_hull_meV_per_atom": 41, "magnetic_order": "none"}, "notes_on_the_results": {"notes": ["Aligned by the mean electrostatic potential, HSE06's valence-band top lies 0.81 eV below r²SCAN's, and its conduction-band bottom 0.37 eV above r²SCAN's, whose gap is 3.33 eV with the supercell's settings. Unless it is said below, a deep level stays put while those edges move, so its depth changes by that edge's shift.", "The level (+1/0) is shallow: no deeper state of its electron was found by a search that began in PBEsol, and a hydrogen-like model with a calculated band mass of 0.33 free-electron masses binds it by roughly 0.037 eV. No negative state was found to be stable in the gap (though the crossing (+1/−1) lies only 0.07 eV inside the conduction band).", "At a charge of +1, it has 5 O at 2.14 to 2.23 Å, where Mg had 5 O at 2.01 to 2.08 Å.", "At a charge of −1 it or the atoms near it can rearrange, but the best such structure that was found misses being stable by 0.17 eV where it comes nearest: it has 5 O at 2.13 to 2.31 Å, where Mg had 5 O at 2.01 to 2.08 Å, and one O atom has moved 1.2 Å towards the defect's site.", "These energies put the crystal 41 meV per atom above its competing phases of other formulas, so it is taken as level with them, which narrows the chemical potentials' range or fixes them.", "The 4f electrons of Dy are held in the core, so any band edge, level or trapping that they would bring is left out. At a charge of −1 the extra electrons spread widely from each of the search's usual starting structures that settled in PBEsol, whose conduction band lies too low. So four distorted starting structures were relaxed again at a k-point where that band lies 0.85 eV higher. The lowest structure that kept those electrons localised was relaxed in r²SCAN at the usual k-point, and kept them there too.", "O₂ is taken as no richer than at 1000 K and 1 bar, and all else is at 0 K. With the Fermi level less than 3.02 eV above the valence-band top its energy is below zero, so it would form until it had pushed the Fermi level back.", "Only the nearest neighbours are listed, so longer bonds may be left out. HSE06 often makes so wide a gap too narrow, by a few tenths of an eV or, in the widest, by over 2 eV, so levels may lie further from one edge or both than is given, and one just inside the true gap may be missed. The edges' error also passes into the formation energies of charged states, and of those with a shallow or localised carrier."]}, "run_times": {"this_property": ["Our DFT code, r²SCAN single point (24 atoms, 36 k-points): 10 s on 4 vCPUs (Intel Xeon).", "Our DFT code, HSE06 single point with band energies (24 atoms, 30 k-points, bands at 2 k-points): 93 s on 16 vCPUs (Intel Xeon).", "Our DFT code, r²SCAN single point with band energies (24 atoms, 64 k-points, bands at 4 k-points): 21 s on 4 vCPUs (Intel Xeon).", "Our DFT code, r²SCAN DFPT Γ-point phonons, permittivity and Born charges with their ground state (24 atoms, 36 k-points, further k-points of its own for the field's response): 65 s on 16 vCPUs (AMD EPYC).", "pydefect, finite-size charge corrections, 11 runs: 2 to 3 s each on 4 vCPUs (AMD EPYC), summing to 31 s.", "Its runs, timed or not, include those on the perfect crystal, and any on an element, but not those behind its hull of competing phases."]}}